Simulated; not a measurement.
{"formula": "YNi8In3", "space_group": "R3m", "property": "optical response and colour of a metal", "method": {"name": "r²SCAN", "program": "dft", "known_error": "In our tests on 21 metals, its reflectance near 633 nm missed the measured one by 4 percentage points in the median, but by 19 to 28 in copper, TiN and AuAl₂, and in an earlier test by 38 in VN."}, "notes": ["The spectrum is that of independent particles, without local fields or spin–orbit coupling. The free electrons' damping isn't calculated, but taken as 0.1 eV. The transitions between bands are smeared by 0.1 eV, and their lifetimes, which would smooth peaks and dips, are left out.", "A reflectance is a flat surface's at normal incidence, and the colour is that of its mirror reflection in daylight. They and ε are means over polarisations. The film is free-standing and has that mean ε, and the sunlight is AM1.5G. The sphere is far smaller than the wavelength, and a value for a range is a mean over photon energy.", "The lowest plasmon is taken as the first energy at which ε₁ rises through zero with an ε₂ under 2, or under 5 if that zero is sharp. The strongest peak of energy loss can lie far higher. Over 8 eV ε₁ often grazes zero, so the plasmon can be many eV wide, and another zero could have counted. Its energy hasn't been tested against measurement."], "structure": {"cell": {"a": 4.895, "c": 24.179}, "sites": [["Y", "3a", 0, 0, 0], ["Ni", "3a", 0, 0, 0.1882], ["Ni", "3a", 0, 0, 0.6886], ["Ni", "9b", 0.165, 0.835, 0.7728], ["Ni", "9b", 0.1668, 0.8332, 0.27], ["In", "3a", 0, 0, 0.3799], ["In", "3a", 0, 0, 0.5023], ["In", "3a", 0, 0, 0.8741]], "relaxed_in": "r²SCAN", "starting_structure": "a calculated one from the Alexandria database"}, "values": {"unscreened_plasma_energy_of_free_electrons_eV": 3.29, "least_unscreened_plasma_energy_over_polarisations_eV": 2.85, "polarisation_of_plasmon_and_onset": "across c", "lowest_plasmon_eV": 13.67, "interband_onset_eV": null, "reflectance_percent": {"450 nm": 46, "550 nm": 55, "633 nm": 64, "650 nm": 65}, "permittivity_at_633_nm": {"ε1": -9.5, "ε2": 16}, "interband_ε2": {"0.5 eV": 118, "0.75 eV": 58, "1 eV": 57, "1.25 eV": 39, "1.5 eV": 28, "2 eV": 15, "3 eV": 10, "5 eV": 7.8}, "plasmonic_quality_−ε1/ε2_at_633_nm": 0.61, "colour_CIELAB": {"L*": 79, "a*": 4, "b*": 10, "C*": 11}, "sunlight_absorbed_by_an_opaque_piece_percent": 36, "daylight_through_a_10_nm_film_percent": 32, "width_of_hyperbolic_range_eV": 0.0, "absorption_of_a_small_sphere_in_water_um2_per_um3": {"400 to 700 nm": 20, "700 to 1350 nm": 4.0}, "mean_interband_ε2_from_800_to_2500_nm": 55}, "ground_state": {"method": "r²SCAN", "program": "dft", "energy_above_hull_meV_per_atom": 66, "magnetic_order": "none"}, "notes_on_the_results": {"notes": ["The free electrons' plasma energy is 3.29 eV (3.5 across c and 2.9 along c). The plasmon is given for light polarised across c, where the crystal conducts best. That polarisation's ε₁ first rises through zero at 2.93 eV, but with an ε₂ of 11 that is too damped to count as a plasmon. The lowest zero that is sharp, or has little loss, is the plasmon at 13.67 eV.", "Up to 8 eV, the mean ε₂ of the transitions between bands has a local peak of 14 at 3.9 eV. For light polarised across c, the ε₂ of the transitions between bands is already over 1 at 0.3 eV, the lowest energy that is looked at, so no onset is given. A clear window, in which it stays under 1 just above the plasmon, is looked for only where the plasmon lies under 5 eV.", "The absorption of a small sphere of it in water has no strong, clear peak between 0.5 and 5 eV, but rises to 67 μm² per μm³ by 5 eV. The sphere's plasmon needs ε₁ near −3.5 and a small ε₂.", "From 0.3 eV, the lowest energy that is looked at, to 0.45 eV, ε₁ is negative for one polarisation and positive for another, and that is the widest of several such stretches. But to count as hyperbolic it has to be larger in size than ε₂ in both, and no such range is 0.05 eV wide. Within that stretch it comes nearest at 0.36 eV, where ε is −49 + 131i across c and 23 + 172i along c."]}, "run_times": {"this_property": ["r²SCAN single point with independent-particle optics (12 atoms, 392 k-points, 196 bands, k·p interpolation between the k-points): 2.3 min on 4 vCPUs (AMD EPYC)."]}}